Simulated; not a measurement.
{"formula": "Sr2Pd4GaAs3", "space_group": "P-4m2", "property": "orbital make-up of the electronic states", "method": {"name": "r²SCAN, with Löwdin's projections of the states", "program": "our DFT code", "known_error": "In our tests on 61 crystals, our DFT code and VASP agreed within 0.05 eV on a centre and 1 point on a share nine times in ten, but another choice of orbitals often changes a share by 10 to 60% of itself, and typically moves a centre by 0.1 eV, or by 0.3 for an early metal's d and 0.7 for a metal's p."}, "notes": ["Our DFT code projects the states on free atoms' orbitals, made orthogonal by Löwdin's method, and our own script averages over energy, so counts and shares are approximate.", "A shell's centre is the mean energy of the middle 80% of its filled states, over all its element's atoms, and its marks are the means around their 10% and 90% points. Its count includes its share of the bonds, so a formally empty shell has one too.", "Energies are from the Fermi level, and states are counted down to −12 eV, or −17 for Ga 4s, Ga 4p, As 4s and As 4p. A shell may have gaps between its marks, so its centre is a mean and needn't be a level. Weight in a distant band can pull a mark far out, and the centre too.", "Densities of states are of both spins, and are converged to about 5%, except beside narrow peaks and in dips. Those at the Fermi level are averaged over about 0.1 eV, so beside a steep edge they take in its tail.", "The rest of the states lies in shells that aren't named, such as most elements' outer s, or in no orbital, as between the atoms. Most metals' empty p shells aren't projected on, so their neighbours' counts and shares take in part of that weight.", "The empty d shell of Sr is projected on for the shares, and not for the counts.", "The d shell of Sr is wide enough to take in part of the neighbours' states, so its weight at the Fermi level can be too high."], "structure": {"cell": {"a": 4.374, "c": 10.352}, "sites": [["Sr", "2g", 0, 0.5, 0.2467], ["Pd", "1a", 0, 0, 0], ["Pd", "1b", 0.5, 0.5, 0], ["Pd", "2g", 0, 0.5, 0.6262], ["Ga", "1c", 0.5, 0.5, 0.5], ["As", "1d", 0, 0, 0.5], ["As", "2g", 0, 0.5, 0.8692]], "relaxed_in": "r²SCAN", "starting_structure": "a calculated one from the Alexandria database"}, "values": {"filled_shells": {"Pd 4d": {"electrons_per_atom": 9.3, "centre_eV": -3.37, "lower_mark_eV": -5.0, "upper_mark_eV": -1.6}, "Ga 4s": {"electrons_per_atom": 1.4, "centre_eV": -6.33, "lower_mark_eV": -8.0, "upper_mark_eV": -1.2}, "Ga 4p": {"electrons_per_atom": 2.1, "centre_eV": -2.99, "lower_mark_eV": null, "upper_mark_eV": -0.3}, "As 4s": {"electrons_per_atom": 1.7, "centre_eV": -11.41, "lower_mark_eV": -12.1, "upper_mark_eV": -5.5}, "As 4p": {"electrons_per_atom": 3.8, "centre_eV": -3.55, "lower_mark_eV": -5.5, "upper_mark_eV": -0.6}}, "states_at_the_fermi_level_per_eV_per_atom": 0.56, "mean_states_per_eV_per_atom_in_ranges_from_the_fermi_level": {"−1.5 to 0 eV": 0.54, "−0.3 to 0 eV": 0.57, "0 to 0.3 eV": 0.47, "0 to 1.5 eV": 0.36}, "shares_at_the_fermi_level_percent": {"As 4p": 34, "Pd 4d": 31, "Sr 4d": 16, "Ga 4p": 9, "As 4s": 3, "Ga 4s": 2, "the rest": 6}, "states_at_the_fermi_level_per_eV_per_atom_of_its_element": {"Sr 4d": 0.44, "Pd 4d": 0.44, "Ga 4s": 0.12, "Ga 4p": 0.49, "As 4s": 0.056, "As 4p": 0.63}}, "ground_state": {"method": "r²SCAN", "program": "our DFT code", "energy_above_hull_meV_per_atom": 66, "magnetic_order": "none"}, "notes_on_the_results": {"notes": ["Part of Ga 4p lies far down, among the s bands, which pull its lower mark down to −8.0 eV, so that isn't given as a value.", "Within 1.5 eV of the Fermi level the density of states, per eV and atom and averaged over about 0.1 eV, is highest (0.70) at −0.70 eV. Within 1.5 eV of the Fermi level it is lowest (0.25) at +1.20 eV."]}, "run_times": {"this_property": ["Our DFT code, r²SCAN single point with density of states, 2 runs (10 atoms, 256 k-points, 1,575-point k-mesh for the density of states): 28 to 30 s each on 16 vCPUs (AMD EPYC).", "Of these, the runs added for the analysis of the shells (methods run: r²SCAN) used 7.5 vCPU-minutes.", "Of these, the runs added for the analysis of the Fermi level (methods run: r²SCAN) used 8.0 vCPU-minutes.", "A calculation may also rest on runs that weren't added for it."]}}